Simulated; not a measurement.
{"formula": "Au5Zn3", "space_group": "P4/mmm", "property": "relaxed structure and formation energy", "method": {"name": "r²SCAN", "program": "dft", "known_error": "On alloys and other crystals with few anions or none in our tests, it missed measured formation enthalpies by 0.05 eV per atom and volumes by 1.5% on average. Its competing phases and elements may have used any of our builds. Put on one zero, their energies agreed within 0.13 meV per atom in nine of ten, but about one magnetic run in fifty ended in another state."}, "notes": ["A learned potential took the relaxation's first steps, and DFT finished it. No distortion of lower symmetry was looked for, except any that an order of spins or orbitals brings, so the crystal may be unstable against one.", "The values with spin–orbit coupling rest on a further run, with no atom moved. All the others leave it out.", "The hull is built from a list of measured and predicted phases of these elements, in the same method. Most of those were relaxed by a learned potential and then loosely by DFT, which in a few left the potential's cell as it was.", "In our tests the cohesive energies of 22 transition metals missed by 0.4 eV per atom on average, and a compound carries its elements' errors in proportion.", "The states at the Fermi level are averaged over about 0.1 eV.", "A label such as Au1 counts that element's sites, in the structure's order.", "The formation energy is relative to fcc Au and hcp Zn."], "structure": {"cell": {"a": 3.234, "c": 12.318}, "sites": [["Au", "1a", 0, 0, 0], ["Au", "2g", 0, 0, 0.2363], ["Au", "2h", 0.5, 0.5, 0.383], ["Zn", "1b", 0, 0, 0.5], ["Zn", "2h", 0.5, 0.5, 0.1241]], "relaxed_in": "r²SCAN", "before_relaxation": {"source": "a calculated one from the Open Quantum Materials Database", "space_group": "P4/mmm", "cell": {"a": 3.294, "c": 12.308}, "sites": [["Au", "1a", 0, 0, 0], ["Au", "2g", 0, 0, 0.2377], ["Au", "2h", 0.5, 0.5, 0.3827], ["Zn", "1b", 0, 0, 0.5], ["Zn", "2h", 0.5, 0.5, 0.1244]]}}, "values": {"formation_energy_eV_per_atom": -0.184, "energy_above_hull_meV_per_atom": 8, "cohesive_energy_eV_per_atom": 2.87, "band_gap_eV": 0.0, "states_at_fermi_level_per_eV_per_atom": 0.23, "unenhanced_sommerfeld_coefficient_mJ_per_K2_per_mol_of_atoms": 0.54, "density_g_per_cm3": 15.22, "volume_Å3_per_atom": 16.11, "magnetic_order": "none", "formation_energy_with_spin_orbit_eV_per_atom": -0.188, "band_gap_with_spin_orbit_eV": 0.0, "states_at_fermi_level_with_spin_orbit_per_eV_per_atom": 0.23, "dimensions_of_bonding": 3, "is_polar": false, "nearest_neighbours_Å": {"Au–Zn": 2.67}, "neighbours": {"Au1": "8 Zn at 2.75 Å and 6 Au (2 at 2.91 and 4 at 3.23 Å)", "Au2": "5 Zn (4 at 2.67 and 1 at 3.25 Å) and 9 Au (1 at 2.91, 4 at 2.92 and 4 at 3.23 Å)", "Au3": "5 Zn (4 at 2.70 and 1 at 3.19 Å) and 9 Au (1 at 2.88, 4 at 2.92 and 4 at 3.23 Å)", "Zn1": "10 Au (8 at 2.70 and 2 at 3.25 Å) and 4 Zn at 3.23 Å", "Zn2": "9 Au (4 at 2.67, 4 at 2.75 and 1 at 3.19 Å) and 1 Zn at 3.06 Å"}, "lowest_mixture_of_other_formulas": [{"formula": "Au3Zn", "space_group": "Cmce", "share_of_atoms": 0.5, "formation_energy_eV_per_atom": -0.149, "structure_is_from": "the Materials Project"}, {"formula": "AuZn", "space_group": "P2_13", "share_of_atoms": 0.5, "formation_energy_eV_per_atom": -0.232, "structure_is_by_analogy": true}], "energy_above_that_mixture_meV_per_atom": 7}, "notes_on_the_results": {"notes": ["The crystal lies 8 meV per atom above another structure of this formula, one from the Materials Project in space group Ibam. That structure has a formation energy of −0.192 eV per atom and 16.2 Å³ per atom, and is listed with 64 atoms in its primitive cell. On its own mesh of k-points, that structure's gap is zero in r²SCAN.", "The AuZn in the mixture lies 10 meV per atom below a measured form, which is in space group Pm-3m (COD 1510322).", "No lower state came from starting with parallel spins."]}, "run_times": {"relaxation_and_ground_state": ["The learned potential PET-MAD, first guess at the structure, which DFT may not use (8 atoms): 17 s on 4 vCPUs (AMD EPYC).", "r²SCAN single point, 5 runs (8 atoms): from 8 s (64 k-points, spin-polarised) to 15 s (676 k-points) on 4 vCPUs (AMD EPYC), summing to 55 s.", "r²SCAN relaxation (8 atoms, 288 k-points, 5 steps): 16 s on 4 vCPUs (AMD EPYC).", "r²SCAN single point with band energies (8 atoms, 324 k-points, bands at 164 k-points): 16 s on 4 vCPUs (AMD EPYC).", "r²SCAN single point with density of states (8 atoms, 243 k-points, 1,944-point k-mesh for the density of states): 16 s on 4 vCPUs (AMD EPYC).", "r²SCAN+SOC single point with density of states (8 atoms, 243 k-points, 1,944-point k-mesh for the density of states): 27 s on 16 vCPUs (AMD EPYC).", "Together these used 15 vCPU-minutes."]}}